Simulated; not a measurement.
{"formula": "ThTeO5", "space_group": "C2/c", "property": "refractive index and optical absorption", "method": {"name": "r²SCAN by independent particles, moved to HSE06's gap, without excitons, local fields, phonons or spin–orbit coupling", "program": "dft", "known_error": "In our tests on 54 crystals with direct gaps over 1.2 eV, it missed the refractive index measured below the gap by 3% on average, while Abbe numbers were about a quarter too high, and absorption near the edge was often only half the measured."}, "notes": ["If p, d or f levels of Te form a band edge, spin–orbit coupling mixes them, which can brighten a weak or forbidden transition, though not one that parity forbids, and can shrink the spread between polarisations.", "The onsets share the error of HSE06's gap. In our tests on 150 semiconductors to which it gave 1 to 4 eV, HSE06 missed the measured gap by 0.3 eV on average, and was up to about 1 eV too narrow in ionic ones.", "The remaining notes are on the crystal's structure and ground state.", "The gap in r²SCAN is typically 20 to 30% too narrow, by our tests."], "structure": {"cell": {"a": 9.019, "b": 6.597, "c": 7.726, "beta": 115.39}, "sites": [["Th", "4e", 0, 0.4611, 0.25], ["Te", "4a", 0, 0, 0], ["O", "4e", 0, 0.076, 0.25], ["O", "8f", 0.009, 0.2888, 0.9723], ["O", "8f", 0.2288, 0.0153, 0.6168]], "relaxed_in": "r²SCAN", "starting_structure": "a guess, made by putting other elements into another crystal's structure, and relaxing or resizing it with learned potentials"}, "values": {"refractive_index_at_long_wavelengths": 1.91, "electronic_permittivity": 3.65, "refractive_index_at_589_nm": 1.94, "refractive_index_at_589_nm_by_polarisation": {"along b": 1.91, "along c": 1.91, "perpendicular to the bc plane": 2.0}, "birefringence_at_long_wavelengths": 0.082, "birefringence_at_589_nm": 0.091, "abbe_number": 39, "onset_of_direct_absorption_at_1_per_μm_eV": 4.82, "onset_above_band_gap_eV": 0.96, "onset_of_direct_absorption_at_10_per_μm_eV": 5.3, "direct_absorption_at_589_nm_per_μm": 0, "efficiency_of_an_ideal_solar_cell_0.5_μm_thick_by_direct_absorption_percent": 0.0}, "ground_state": {"method": "r²SCAN", "program": "dft", "energy_above_hull_meV_per_atom": 0, "magnetic_order": "none"}, "notes_on_the_results": {"notes": ["Every transition is moved up by 1.10 eV, which makes the least direct gap 4.11 eV, as in HSE06. The band gap in HSE06 is 3.86 eV, and without phonons nothing is absorbed between the two.", "The transition across r²SCAN's least direct gap, at Γ, is forbidden or nearly so: its Kane energy 2|p|²/m is under 0.01 eV. The first transition at that point whose mean Kane energy is 1 eV or more lies 1.27 eV higher.", "Direct absorption that is under 1 per μm, but can still matter in a thick piece, begins at the least direct gap of 4.11 eV.", "Some polarisation reaches 1 per μm at 4.79 eV, and at 4.89 eV all of them do, a spread of 0.10 eV. The first polarisation lies at 10° from a and the last along b, 90° apart.", "Up to 11 eV, the mean ε₂, smoothed by 0.1 eV, has peaks of 2.4 at 7.3 eV and 5.8 at 9.9 eV."]}, "run_times": {"this_property": ["HSE06 single point with band energies (14 atoms, 48 k-points, bands at 3 k-points): 24 s on 16 vCPUs (AMD EPYC).", "r²SCAN single point with independent-particle optics (14 atoms, 75 k-points, 126 bands, k·p interpolation between the k-points): 38 s on 4 vCPUs (AMD EPYC).", "r²SCAN single point with independent-particle optics (14 atoms, 75 k-points, 1 k-point for the optics, 47 empty bands): 11 s on 4 vCPUs (AMD EPYC).", "Together these used 9.7 vCPU-minutes."]}}